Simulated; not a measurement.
{"formula": "CuSbS2", "space_group": "Pnma", "property": "relaxed structure and ground state", "method": {"name": "revTPSS", "program": "VASP 6.6.1", "in_general": "The crystal is relaxed with density functional theory in VASP, a plane-wave PAW code, using revTPSS, a meta-GGA functional, with spin. DFT starts from a learned potential's guess (PET-MAD or PET-OMat) where that lies near the starting structure, and from the starting structure too where the guess goes far. A few collinear magnetic orders are tried wherever a moment survives, and the relaxation keeps the starting symmetry unless such an order lowers it. All this is at 0 K, for perfectly ordered crystals, without zero-point energy, spin–orbit coupling, a Hubbard U or long-range dispersion forces. VASP gives the energies, forces and stresses, and our own optimiser moves the atoms and the cell, with the stress corrected for the finite cutoff.", "caveats": ["In our tests this functional took one or more elements, which it isn't run on, to energies that seem too low by over 0.1 eV per atom. A compound could do the same."]}, "caution": "Some of these results are doubtful; see the notes after them.", "structure": {"cell": {"a": 6.024, "b": 3.799, "c": 14.237}, "sites": [["Cu", "4c", 0.2485, 0.25, 0.1692], ["Sb", "4c", 0.281, 0.25, 0.9412], ["S", "4c", 0.1262, 0.25, 0.3227], ["S", "4c", 0.3786, 0.25, 0.5951]], "relaxed_in": "revTPSS", "starting_structure": "a measured one from the Crystallography Open Database", "before_relaxation": {"space_group": "Pnma", "cell": {"a": 6.016, "b": 3.797, "c": 14.499}, "sites": [["Cu", "4c", 0.2463, 0.25, 0.1721], ["Sb", "4c", 0.2755, 0.25, 0.9364], ["S", "4c", 0.131, 0.25, 0.3213], ["S", "4c", 0.376, 0.25, 0.596]]}}, "values": {"volume_Å3_per_atom": 20.37, "density_g_per_cm3": 5.08, "formation_energy_eV_per_atom": -0.202, "band_gap_eV": 0.66, "least_direct_gap_eV": 0.93, "magnetic_order": "none"}, "measured": ["Measured at an unlisted temperature: a = 6.016 Å, b = 3.797 Å and c = 14.499 Å (Razmara et al., Mineralogical Magazine, 1997; COD 9009503). The relaxed volume is 1.6% smaller. In the measured cell, the relaxed fractional coordinates put every atom within 0.08 Å of its measured place."], "notes_on_the_results": {"notes": ["Relaxed CuSbS₂: space group Pnma, 16 atoms in the primitive cell, 20.37 Å³ per atom, 5.08 g/cm³", "Neighbours: Cu has 4 S (1 at 2.28, 2 at 2.30 and 1 at 2.31 Å) [CuS₄ tetrahedron]. Sb has 5 S (1 at 2.48, 2 at 2.60 and 2 at 3.06 Å) [1 more S at 3.64 Å]. S1 has 2 Cu at 2.28 and 2.31 Å (112° apart) and 2 Sb at 2.60 Å. S2 has 2 Cu at 2.30 Å and 3 Sb (1 at 2.48 and 2 at 3.06 Å). The shortest Cu–Sb distance is 3.25 Å, Sb–Sb 3.66 Å and Cu–Cu 3.79 Å.", "The strongest bonds, judged by their lengths, form layers, but the longer bonds between those add up to enough for the network to count as three-dimensional. They wouldn't if all were about 0.1 Å longer, so calling it three-dimensional says little about how firmly the layers hold.", "Formation energy: −0.202 eV per atom, from fcc Cu (space group Fm-3m), rhombohedral Sb (space group R-3m) and orthorhombic S₈ (space group Fddd).", "Magnetism: no moments survive from a start with parallel spins.", "Band gap (revTPSS): 0.66 eV, indirect, from Γ to a point near k = (0.47, 0.49, 0.48). The least direct gap is 0.93 eV, at a point near k = (0.14, 0, 0). Here k is in the reciprocal axes of the conventional cell."]}, "run_times": {"this_calculation": ["VASP, revTPSS single point (16 atoms, 16 k-points, spin-polarised, light settings): 2.3 h on 4 vCPUs (AMD EPYC).", "VASP, revTPSS single point (16 atoms, 96 k-points): 3.1 min on 16 vCPUs (AMD EPYC).", "The learned potential PET-OMat, finite-difference Hessian to precondition DFT's relaxation, 2 runs (16 atoms): 8 to 13 s each on 4 vCPUs (AMD EPYC).", "VASP, revTPSS relaxation, 2 runs (16 atoms): 9.2 min (72 k-points, 3 steps) and 15 min (30 k-points, 5 steps) on 16 vCPUs (AMD EPYC).", "VASP, revTPSS single point with band energies (16 atoms, 72 k-points, bands at 181 k-points): 18 min on 16 vCPUs (AMD EPYC).", "Together these used 21 vCPU-hours."]}}